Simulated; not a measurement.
{"film": "amorphous In–Sn oxide (In:Sn = 5:1)", "atoms_in_a_cell": {"In": 50, "Sn": 10, "O": 95}, "method": "Plane-wave PAW calculations in our DFT code, on periodic amorphous cells of 52 to 72 metal atoms, which a learned potential quenched and r²SCAN relaxed. The other methods are single points there, and the nuclei are at rest. DD-PBE0 has 1/ε∞ of exact exchange, and HISS is a double range-separated hybrid. DD-RSH-CAM has Thomas and Fermi's range here, counting any filled outer d shells, which isn't fitted to ε(q) as the published method's is. In the gaps that share is 0.242 and that range 1.28 Å⁻¹, while for ε∞ DD-PBE0's share is 1.11 over r²SCAN's ε∞ of the cell. The structures are from the one k-point (¼, ¼, ¼), and the levels and masses from a 2×2×2 mesh that includes Γ. Permittivities are by perturbation theory, with the field on a shifted 2×2×2 mesh in r²SCAN, and at that one k-point in DD-PBE0, which lowered a hybrid's ε∞ by 1% in a cell of InGaZnO₄. The middle of the smooth cutoff is at 540 eV, or 510 in the hybrids and 570 in TASK, and the ageing's trials were at 330.", "film's_making": "The film is modelled by 6 cubic and periodic cells of 155 atoms, with no surface and no hydrogen of their own. They're fully oxidised (In at +3, Sn at +4), so no cation dopes them, and they have no carriers. A learned potential cooled each from a melt, at 30 K/ps from 1,900 to 700 K, at no pressure. Its cations began mixed at random, and cells so small can't show whether they would separate. 3 more of this film's cells were dropped for beginning to crystallise. r²SCAN relaxed the cells to zero pressure, though a cube keeps a shear stress, mostly of 1 to 2 GPa, and aged them: it put a vacancy (neutral, and +2) or a proton at each O, or a hydride beside each metal atom, relaxed, undid that and relaxed again, and kept forms that were over 0.04 eV lower with no O–O or metal–metal bond. A wider search can still find lower ones. A sputtered or ALD film isn't made so, and its structure may differ.", "definitions": "The gap is from the highest filled level to the lowest empty one. The former is a localised tail state, so it isn't a Tauc gap. An edge's zero is the electrostatic potential within 0.5 Å of the O nuclei, less the free atom's, as a mean. It depends on the PAW datasets, so only changes between films in one method mean anything. Those aren't band offsets, since the zero moves with O's neighbours, as a core level does. The mass is the mean of three at the conduction band's minimum, with no carriers. The ions' part is harmonic and at fixed strain, and one soft mode can raise it greatly, so a film's is its cells' median. A metal atom is bonded to each O within 2.65 Å for In and 2.6 Å for Sn. The number of atoms that a state is spread over is the inverse of the sum of their shares' squares. Bragg strength is the mean of the three largest |⟨exp(ik·r)⟩|², and crystal-like atoms are counted by Steinhardt's q₆, each for the more ordered of the cations and the anions. A cell that passed 0.35 or 25% was dropped.", "known_errors": "The following tests are of the same methods in amorphous In–Ga–Zn oxides, and not in this film. In one cell of InGaZnO₄, Γ alone gave gaps within 0.05 eV (1.1%) of this mesh's in r²SCAN, TASK, HSE06, PBE0, DD-RSH-CAM and G₀W₀, and finer meshes raised r²SCAN's ε∞ by 0.4%. G₀W₀'s gap there, at Γ, was 21% wider from HSE06 than from r²SCAN. Before any ageing, eight cells of InGaZnO₄ that were three times as large had mean gaps at Γ 11 ± 4% narrower in r²SCAN and 7 ± 2% in HSE06 than eight of 168 atoms (with standard errors). So the gap isn't converged in size, probably since a larger cell holds a deeper tail state. In r²SCAN those cells were 1.3 ± 0.8% denser, and their mean bonds 0.1 to 0.2% longer. For ten cells drawn at random across the films, r²SCAN in VASP (at 600 eV, with its own PAW datasets) gave gaps at Γ 1.2 to 2.7% narrower than our DFT code's, and pressures of 0.8 to 1.1 GPa, which our DFT code's stiffnesses turn into 0.8 to 1.2% more volume. With harder datasets, at 750 eV and Γ alone, one of them had −0.6 GPa.", "lab_check": "Measured amorphous oxides with Sn, Si or Mg were compared with the nearest of our films, or with a mean of two. Films with W, Al, Hf or any other added cation weren't checked, nor were any masses, edges or permittivities. Four densities, of In–Si and In–Sn oxides, were 7.2% off in r²SCAN (root mean square), and their changes by 60% of the measured ones, which misses our bars of 5 and 50%. In–Si's three were 5 to 9% too high and In–Sn's 4% too low, but they were measured in different ways. With no bar set, ours were 16 and 21% denser than an ALD Sn–Zn oxide and SnO₂ from solution. The peaks of nine In–O, Sn–O and Zn–O bond lengths were 0.8% off (root mean square), within our bar of 2%. Against six measured gaps of oxides with Sn or Mg, HSE06's were 17 to 45% too narrow (31% on average), which misses our bar of 15%, r²SCAN's 63% and TASK's 36%, while DD-RSH-CAM's were on average 18% too wide. HISS's and DD-PBE0's were 12 and 15% off, either way (root mean squares). No method gave the changes from film to film better than guessing none, though the papers' ways of reading a gap differ by about as much as their films do. A measured gap is an extrapolated onset, which leaves out the tail states that set these.", "cell": 4, "structure_in_r²SCAN": {"cube's_side_Å": 12.6684, "positions_Å": ["In 10.240 9.352 2.718", "In 4.730 5.017 1.059", "In 5.693 1.340 7.930", "In 6.179 5.816 10.568", "In 4.000 8.043 1.971", "In 11.271 6.348 2.138", "In 9.404 6.150 9.647", "In 8.387 4.844 6.403", "In 5.710 12.515 4.493", "In 10.599 8.069 12.131", "In 0.033 10.936 4.744", "In 3.085 11.741 0.516", "In 1.244 7.477 3.961", "In 3.971 9.061 5.646", "In 2.696 11.840 6.973", "In 7.869 3.896 0.190", "In 5.107 9.491 11.801", "In 1.700 2.076 11.978", "In 3.642 2.742 5.317", "In 10.705 7.486 6.190", "In 2.801 5.364 10.537", "In 2.420 0.062 3.652", "In 8.697 6.643 3.612", "In 0.235 11.169 10.822", "In 7.574 8.915 9.969", "In 11.924 4.866 4.694", "In 7.168 10.652 1.240", "In 10.925 9.614 8.818", "In 6.559 12.448 11.214", "In 1.300 3.318 2.614", "In 12.616 1.700 5.258", "In 8.067 3.069 9.673", "In 6.663 7.481 7.093", "In 8.806 0.718 2.726", "In 10.496 1.483 11.813", "In 3.336 12.550 10.021", "In 11.982 4.391 11.600", "In 1.538 5.558 6.952", "In 4.602 4.763 7.797", "In 1.599 5.777 0.834", "In 5.340 1.381 1.434", "In 1.972 2.546 8.282", "In 0.601 9.606 1.588", "In 2.313 8.371 11.913", "In 7.593 7.524 0.368", "In 5.182 5.769 4.676", "In 10.623 3.315 1.996", "In 6.487 11.117 7.477", "In 12.442 0.340 8.084", "In 12.438 0.126 1.660", "Sn 9.238 12.271 9.448", "Sn 7.012 9.604 4.532", "Sn 10.126 11.107 0.070", "Sn 11.385 3.797 7.644", "Sn 3.521 8.165 8.591", "Sn 0.010 7.083 9.410", "Sn 7.000 3.330 3.496", "Sn 9.904 11.271 5.921", "Sn 8.678 1.492 6.327", "Sn 4.924 2.722 10.975", "O 6.221 9.238 8.314", "O 0.097 9.092 9.563", "O 0.226 6.735 5.720", "O 7.557 2.403 7.776", "O 1.505 11.985 8.953", "O 11.276 6.267 10.903", "O 10.632 10.736 4.189", "O 8.874 7.638 11.143", "O 6.738 0.353 6.319", "O 9.028 12.355 11.521", "O 11.309 11.803 9.347", "O 4.353 6.364 9.427", "O 6.716 1.265 3.270", "O 1.853 12.569 11.637", "O 1.525 4.291 11.814", "O 7.010 10.373 11.544", "O 6.004 3.381 1.607", "O 5.789 3.862 9.397", "O 0.559 5.645 3.196", "O 3.053 9.730 7.386", "O 8.263 8.717 3.304", "O 2.811 4.392 1.780", "O 3.190 8.208 3.992", "O 9.508 4.340 8.423", "O 3.567 9.610 0.623", "O 5.268 1.042 10.003", "O 4.419 7.407 6.983", "O 1.757 7.196 8.290", "O 9.596 1.606 9.854", "O 4.118 2.621 7.357", "O 9.130 9.342 0.703", "O 6.085 8.824 1.181", "O 12.221 4.850 0.965", "O 12.550 5.215 8.585", "O 8.081 10.333 6.061", "O 11.473 10.780 1.607", "O 1.473 1.062 6.809", "O 1.092 1.742 1.286", "O 7.525 6.857 8.912", "O 9.367 12.549 7.419", "O 0.220 0.185 3.791", "O 12.095 3.003 3.587", "O 5.986 7.967 5.036", "O 3.929 0.594 5.145", "O 10.646 7.539 3.958", "O 9.184 0.311 4.770", "O 2.568 4.512 8.572", "O 2.115 11.125 5.110", "O 0.236 9.228 3.628", "O 6.220 7.806 11.248", "O 10.575 5.202 6.248", "O 10.611 1.245 1.601", "O 6.274 5.371 6.625", "O 10.879 9.587 6.696", "O 3.378 4.969 5.885", "O 1.707 7.734 1.705", "O 7.217 5.294 3.919", "O 9.972 3.467 12.554", "O 3.480 6.728 0.086", "O 4.467 11.553 11.508", "O 3.539 9.052 10.354", "O 6.648 5.623 0.199", "O 4.003 0.007 2.251", "O 2.003 2.210 4.207", "O 8.172 3.106 5.203", "O 10.678 2.263 6.452", "O 8.943 11.661 1.674", "O 4.490 4.561 11.601", "O 4.831 6.317 2.697", "O 8.568 6.963 5.981", "O 11.666 8.111 1.203", "O 8.525 2.889 2.191", "O 12.309 2.401 11.391", "O 10.786 7.425 8.452", "O 3.980 1.864 12.551", "O 8.144 4.830 10.791", "O 8.992 10.237 9.123", "O 9.159 6.587 1.446", "O 5.424 10.587 5.598", "O 0.361 3.787 6.239", "O 6.586 11.052 3.255", "O 7.221 12.303 9.158", "O 12.517 2.373 8.610", "O 2.862 2.095 10.118", "O 11.692 12.417 12.240", "O 6.518 12.586 0.599", "O 5.199 3.611 4.325", "O 1.029 9.895 12.239", "O 10.257 4.941 3.321", "O 1.547 11.513 1.941", "O 11.827 12.191 6.245", "O 1.281 6.798 11.011", "O 6.940 2.439 11.554", "O 10.943 9.939 11.297", "O 4.423 12.217 8.074"], "greatest_shear_stress_from_being_held_cubic_GPa": 1.4}, "network_in_r²SCAN": {"percent_of_atoms_by_their_number_of_bonds": {"In": {"5": 30, "6": 64, "7": 6}, "Sn": {"5": 20, "6": 80}, "O": {"3": 39, "4": 58, "5": 3}}, "bonds'_quartiles_Å": {"In–O": [2.122, 2.182, 2.264], "Sn–O": [2.029, 2.064, 2.122]}, "percent_of_linked_polyhedra_that_share": {"a corner": 64, "an edge": 35, "a face": 1}, "radius_of_a_cell's_widest_void_to_the_nuclei_Å": 2.5, "Bragg_strength": 0.32, "percent_of_crystal-like_atoms": 8, "mean_Bader_charges_e": {"In": 1.94, "Sn": 2.53, "O": -1.29}}, "edge_states_in_HSE06": {"highest_filled": {"atoms_that_it_is_spread_over": 7, "percent_on": {"In": 4, "Sn": 1, "O": 96}}, "lowest_empty": {"atoms_that_it_is_spread_over": 143, "percent_on": {"In": 40, "Sn": 7, "O": 53}}}, "warnings_on_these_values": ["permittivities: soft_polar_mode", "DD-PBE0's ε∞: coarse_field_mesh"], "values": {"gap, in eV": {"r²SCAN": 1.11, "TASK": 2.02, "HSE06": 2.09, "HISS": 3.06, "DD-PBE0": 2.71, "DD-RSH-CAM": 3.43}, "valence edge against a reference at the O atoms, in eV": {"r²SCAN": -10.49, "TASK": -11.05, "HSE06": -11.23, "HISS": -12.3, "DD-PBE0": -11.59, "DD-RSH-CAM": -12.33}, "conduction edge against a reference at the O atoms, in eV": {"r²SCAN": -9.37, "TASK": -9.03, "HSE06": -9.14, "HISS": -9.23, "DD-PBE0": -8.88, "DD-RSH-CAM": -8.9}, "electron's effective mass, in m₀": {"r²SCAN": 0.188, "TASK": 0.235, "HSE06": 0.209}, "optical permittivity ε∞": {"r²SCAN": 4.54, "DD-PBE0": 4.11}, "ions' part of the static permittivity": {"r²SCAN": 12.9}, "density, in g/cm³": {"r²SCAN": 6.9}, "mean In–O bond, in Å": {"r²SCAN": 2.203}, "mean Sn–O bond, in Å": {"r²SCAN": 2.074}, "mean number of bonds of In": {"r²SCAN": 5.76}, "mean number of bonds of Sn": {"r²SCAN": 5.8}, "mean number of bonds of O": {"r²SCAN": 3.64}}, "ageing_in_r²SCAN": {"trials": 345, "distinct_lower_forms_found,_summed_over_their_rounds": 0, "lower_forms_taken": 0, "each_cell's_fall_in_energy_eV": [0.0], "like_trials_afterwards_at_random_sites": 24, "falls_of_over_0.04_eV_in_those": []}, "note_on_the_runs": "A run of the ageing, or of its test, holds up to about 50 relaxations, of which only the longest gives the steps and atoms below. A figure in a warning there is one run's.", "run_times": ["anneals by molecular dynamics, and relaxations with a learned potential, and not DFT, 3 runs (155 atoms): 106 to 996 s each on one shared H100.", "r²SCAN relaxation of the atoms and the volume, in our DFT code (155 atoms): 100 s on 16 vCPUs (Intel Xeon).", "rough r²SCAN relaxations that age the cell, in our DFT code, 115 runs (154 to 156 atoms): 195 to 1,275 s each on 8 vCPUs (AMD EPYC, Intel Xeon).", "permittivities by perturbation theory, in r²SCAN and then DD-PBE0, in our DFT code (155 atoms): 78 s on one H100.", "single points in r²SCAN, TASK, HSE06, HISS, DD-PBE0, DD-RSH-CAM, with the search for lower states, in our DFT code (155 atoms): 173 s on one H100.", "effective masses by perturbation theory, in r²SCAN, TASK and HSE06, in our DFT code (155 atoms): 25 s on one H100.", "r²SCAN relaxations that test the cell's ageing, in our DFT code (156 atoms): 3,528 s on 16 vCPUs (Intel Xeon)."]}